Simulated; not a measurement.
{"material": "BaSn₀.₇₅Ti₀.₂₅O₃/LaGa₀.₂₅Sc₀.₇₅O₃ on LaGa₀.₂₅Sc₀.₇₅O₃(001)", "family": "junctions of perovskite oxides", "design": {"substrate": "LaGa0.25Sc0.75O3", "face": "001", "first": "BaSn0.75Ti0.25O3", "second": "LaGa0.25Sc0.75O3"}, "junction": "BaSn₀.₇₅Ti₀.₂₅O₃/LaGa₀.₂₅Sc₀.₇₅O₃ on LaGa₀.₂₅Sc₀.₇₅O₃(001)", "structure": "perovskite", "substrate": "LaGa₀.₂₅Sc₀.₇₅O₃", "face": "(001)", "method": {"program": "dft", "version": "0.2.0 for most permittivities and relaxations of superlattices", "settings": "PAW at 520 eV. Each layer is relaxed in r²SCAN as a strained bulk crystal. Its band edges are those of a dielectric-dependent hybrid, which is PBE0 with its share of exact exchange set once to the inverse of the layer's electronic permittivity in r²SCAN. r²SCAN adds the shifts from a finer k-mesh and from spin–orbit coupling. The potentials at the atoms of an r²SCAN superlattice line up the two layers, whose middles are held while the interfaces relax, and the barriers are the mean of its two interfaces'."}, "check_against_measurements": {"summary": "The barrier for holes was compared with five measured junctions (Schafranek et al., 2011; Treske et al., 2015; Baniecki et al., 2017; Kim et al., 2019; Hoffmann et al., 2026), which are too few for a verdict. Two of the five are photoemission values that their authors think 0.3 and 0.4 eV too small, and two more junctions were left out since laboratories disagree. Its mean error was 0.58 eV in a value, more than the measured values' mean size of 0.34 eV, and 0.43 eV in a change between two junctions, which beats predicting no change (0.73 eV) only through one of the five. Two barriers calculated as 1.1 eV were measured as 0.16 and 0.30 eV, and one calculated as −0.54 eV as 0.15 eV. HSE06, which hadn't been chosen beforehand, did better on the same five, with 0.37 eV in a value and 0.16 eV in a change. The barrier for electrons did worse than predicting no change, with a mean error of 1.2 eV on six junctions, whose values were derived from valence offsets and gaps, or from tunnelling fits that their authors call underestimates (Kim et al., 2017 and 2019; Cho et al., 2021). Alloys and the gaps are unchecked.", "properties": {"barrier for holes": {"bar": "missed, with too few cases, an error in a change of 0.43 eV, against a bar of 0.35 and 0.73 for predicting no change, and an error in a value of 0.58 eV, against a bar of 0.17", "least_change_taken_as_resolved": "0.75 eV"}}, "failed": {"barrier for electrons": "an error in a change of 0.83 eV, against a bar of 0.13 and 0.27 for predicting no change"}}, "warnings": "An alloy is one small ordered cell, the interfaces are undoped, and the atoms don't vibrate. Whether a layer could be grown, or would relax its strain, separate or take another structure, is untested. Each bulk layer keeps a centre of inversion, so a ferroelectric is calculated unpolarised. The superlattice's free planes can polarise. In five junctions with a titanate, barring their moves in the plane changed the r²SCAN line-up by up to 0.05 eV. Relaxed in the DFT code's r²SCAN, eleven alloys' lattice constants lay from 0.1% below to 0.8% above the interpolated ones, so an alloy's strains can be out by that much. Two B cations in equal amounts are in rock-salt order, whose gap may be far from a random alloy's. The layers share an AO plane at one interface and a BO₂ plane at the other, and the barriers are the mean of the two. Those planes leave no charge even where the cations' valences differ, so any electron gas is left out.", "definitions": "The barrier for electrons is the second layer's conduction edge less the first's, and that for holes is the first's valence edge less the second's. Of the four methods, the last is the result, and the only one that the check against measurements speaks of. The substrate only sets the lattice in the plane. Strain is positive under tension, against a lattice that in an alloy is interpolated linearly between calculated ones.", "barriers_from_the_first_layer_into_the_second_eV": {"r²SCAN": {"electrons": 1.49, "holes": -0.079}, "HSE06": {"electrons": 1.98, "holes": -0.169}, "dielectric-dependent hybrid": {"electrons": 1.947, "holes": -0.193}, "that hybrid with spin–orbit coupling": {"electrons": 1.95, "holes": -0.202}}, "calculated_alignment": "staggered (type II)", "layers": [{"material": "BaSn₀.₇₅Ti₀.₂₅O₃", "is_an_ordered_model_of_an_alloy": true, "strains_along_the_cell_vectors_in_the_plane_percent": [-2.02, -2.02], "principal_strains_in_the_plane_percent": [-2.02, -2.02], "strain_along_the_growth_percent": 1.42, "mean_bonds_A": {"Sn–O": 2.048, "Ti–O": 1.979}, "mean_B_O_B_angles_degrees": {"in the plane": 179.8, "across the plane": 180.0}, "electronic_permittivity_r2scan": 4.52, "share_of_exact_exchange": 0.221, "orbitals_of_the_edges_r2scan": {"valence": {"O 2p": 1.0}, "conduction": {"O 2s": 0.219, "O 2p": 0.15, "Sn 5s": 0.537, "Ti 4s": 0.022, "Ti 3d": 0.017, "Ba 5s": 0.009, "Ba 6s": 0.043}}, "gap_eV": {"r²SCAN": 3.217, "HSE06": 4.181, "dielectric-dependent hybrid": 4.637, "that hybrid with spin–orbit coupling": 4.642}, "structure_before_relaxing_A": {"symbols": ["O", "O", "O", "O", "O", "O", "O", "O", "O", "O", "O", "O", "Sn", "Sn", "Sn", "Ti", "Ba", "Ba", "Ba", "Ba"], "cell": [[5.677, 0.0, 0.0], [0.0, 5.677, 0.0], [0.0, 0.0, 8.294911]], "positions": [[1.277325, 1.561175, -0.207372], [4.115825, 1.277325, 0.207372], [1.561175, 4.399675, -0.207372], [4.399675, 4.115825, 0.207372], [0.283852, 0.0, 2.073728], [2.554648, 2.8385, 2.073728], [1.277325, 1.561175, 4.354827], [4.115825, 1.277325, 3.940084], [1.561175, 4.399675, 4.354827], [4.399675, 4.115825, 3.940084], [-0.283852, 0.0, 6.221183], [3.122352, 2.8385, 6.221183], [0.0, 0.0, 0.0], [2.8385, 2.8385, 0.0], [0.0, 0.0, 4.147455], [2.8385, 2.8385, 4.147455], [2.8385, 0.0, 2.073728], [0.0, 2.8385, 2.073728], [2.8385, 0.0, 6.221183], [0.0, 2.8385, 6.221183]]}, "structure_after_relaxing_A": {"symbols": ["O", "O", "O", "O", "O", "O", "O", "O", "O", "O", "O", "O", "Sn", "Sn", "Sn", "Ti", "Ba", "Ba", "Ba", "Ba"], "cell": [[5.677, 0.0, 0.0], [0.0, 5.677, 0.0], [-0.000191, 0.000137, 8.31008]], "positions": [[1.415806, 1.423532, 8.310397], [4.253605, 1.415992, -0.000252], [1.423204, 4.261145, 8.310332], [4.261002, 4.253605, -0.000317], [-0.000402, 0.000118, 2.087706], [2.838875, 2.838639, 2.135665], [1.453838, 1.453317, 4.154832], [4.223662, 1.453988, 4.15516], [1.453147, 4.223149, 4.15492], [4.222971, 4.22382, 4.155248], [5.677211, 1.9e-05, 6.222374], [2.837934, 2.838498, 6.174415], [-0.0, 0.0, -0.0], [2.8385, 2.8385, -0.0], [-9.6e-05, 6.8e-05, 4.15504], [2.838404, 2.838568, 4.15504], [2.838036, -8.3e-05, 2.1061], [0.000163, 2.83823, 2.106117], [2.838773, 0.00022, 6.20398], [-0.000354, 2.838907, 6.203963]]}}, {"material": "LaGa₀.₂₅Sc₀.₇₅O₃", "is_an_ordered_model_of_an_alloy": true, "strains_along_the_cell_vectors_in_the_plane_percent": [0.0, 0.0], "principal_strains_in_the_plane_percent": [0.0, 0.0], "strain_along_the_growth_percent": 0.02, "mean_bonds_A": {"Ga–O": 2.016, "Sc–O": 2.092}, "mean_B_O_B_angles_degrees": {"in the plane": 151.5, "across the plane": 150.3}, "electronic_permittivity_r2scan": 4.64, "share_of_exact_exchange": 0.216, "orbitals_of_the_edges_r2scan": {"valence": {"O 2p": 0.97, "La 5p": 0.009, "La 5d": 0.012}, "conduction": {"O 2p": 0.033, "Sc 3d": 0.555, "La 5d": 0.111, "La 4f": 0.298}}, "gap_eV": {"r²SCAN": 4.628, "HSE06": 5.992, "dielectric-dependent hybrid": 6.391, "that hybrid with spin–orbit coupling": 6.39}, "structure_before_relaxing_A": {"symbols": ["O", "O", "O", "O", "O", "O", "O", "O", "O", "O", "O", "O", "Ga", "Sc", "Sc", "Sc", "La", "La", "La", "La"], "cell": [[5.677, 0.0, 0.0], [0.0, 5.677, 0.0], [0.0, 0.0, 8.028]], "positions": [[1.277325, 1.561175, -0.200712], [4.115825, 1.277325, 0.200712], [1.561175, 4.399675, -0.200712], [4.399675, 4.115825, 0.200712], [0.283833, 0.0, 2.007], [2.554667, 2.8385, 2.007], [1.277325, 1.561175, 4.214712], [4.115825, 1.277325, 3.813288], [1.561175, 4.399675, 4.214712], [4.399675, 4.115825, 3.813288], [-0.283833, 0.0, 6.021], [3.122333, 2.8385, 6.021], [0.0, 0.0, 0.0], [2.8385, 2.8385, 0.0], [0.0, 0.0, 4.014], [2.8385, 2.8385, 4.014], [2.8385, 0.0, 2.007], [0.0, 2.8385, 2.007], [2.8385, 0.0, 6.021], [0.0, 2.8385, 6.021]]}, "structure_after_relaxing_A": {"symbols": ["O", "O", "O", "O", "O", "O", "O", "O", "O", "O", "O", "O", "Ga", "Sc", "Sc", "Sc", "La", "La", "La", "La"], "cell": [[5.677, 0.0, 0.0], [0.0, 5.677, 0.0], [0.017156, -0.01549, 8.02929]], "positions": [[1.203455, 1.575474, 7.65895], [4.102308, 1.188524, 0.379659], [1.591848, 4.472986, 7.64963], [4.490702, 4.086036, 0.37034], [0.514294, 0.128542, 1.950138], [2.325962, 2.982395, 1.999599], [1.155444, 1.685163, 4.40455], [3.99611, 1.134347, 3.611837], [1.698046, 4.527163, 4.417453], [4.538712, 3.976347, 3.62474], [5.179862, -0.144032, 6.079152], [3.368194, 2.679115, 6.029691], [-0.0, 0.0, 0.0], [2.8385, 2.8385, 0.0], [0.008578, -0.007745, 4.014645], [2.847078, 2.830755, 4.014645], [2.896204, -0.204076, 1.977484], [-0.037069, 2.614824, 1.971195], [2.797953, 0.188586, 6.051806], [0.054225, 3.046686, 6.058095]]}}], "superlattice": {"thicknesses_A": {"BaSn₀.₇₅Ti₀.₂₅O₃": 22.9, "LaGa₀.₂₅Sc₀.₇₅O₃": 26.1}, "atoms_held": [1, 3, 6, 8, 11, 14, 17, 20, 23, 26, 29, 31, 34, 36, 39, 42, 45, 48, 51, 53, 56, 59, 63, 66, 70, 73, 76, 79, 82, 85, 89, 92, 95, 98, 102, 105, 108, 111, 115, 118], "structure_before_relaxing_A": {"symbols": ["O", "O", "O", "O", "O", "O", "O", "O", "O", "O", "O", "O", "O", "O", "O", "O", "O", "O", "O", "O", "O", "O", "O", "O", "O", "O", "O", "O", "O", "O", "O", "O", "O", "Sn", "Sn", "Sn", "Sn", "Sn", "Sn", "Sn", "Sn", "Ti", "Ti", "Ti", "Ba", "Ba", "Ba", "Ba", "Ba", "Ba", "Ba", "Ba", "Ba", "Ba", "Ba", "O", "O", "O", "O", "O", "O", "O", "O", "O", "O", "O", "O", "O", "O", "O", "O", "O", "O", "O", "O", "O", "O", "O", "O", "O", "O", "O", "O", "O", "O", "O", "O", "O", "O", "O", "O", "O", "O", "O", "Ga", "Ga", "Ga", "Sc", "Sc", "Sc", "Sc", "Sc", "Sc", "Sc", "Sc", "Sc", "Sc", "La", "La", "La", "La", "La", "La", "La", "La", "La", "La", "La", "La", "La"], "cell": [[5.677, 0.0, 0.0], [0.0, 5.677, 0.0], [0.055232, -0.049966, 48.947912]], "positions": [[1.415997, 1.423395, 0.000317], [1.415806, 1.423532, 8.310397], [1.415615, 1.423669, 16.620477], [4.253414, 1.416129, 8.309828], [4.253223, 1.416266, 16.619908], [1.423395, 4.261008, 0.000252], [1.423204, 4.261145, 8.310332], [1.423013, 4.261282, 16.620412], [4.260811, 4.253742, 8.309763], [4.26062, 4.253879, 16.619843], [5.676598, 0.000118, 2.087706], [5.676407, 0.000255, 10.397786], [5.676216, 0.000392, 18.707866], [2.838875, 2.838639, 2.135665], [2.838684, 2.838776, 10.445745], [2.838493, 2.838913, 18.755825], [1.453838, 1.453317, 4.154832], [1.453647, 1.453454, 12.464912], [1.453456, 1.453591, 20.774992], [4.223662, 1.453988, 4.15516], [4.223471, 1.454125, 12.46524], [4.22328, 1.454262, 20.77532], [1.453147, 4.223149, 4.15492], [1.452956, 4.223286, 12.465], [1.452765, 4.223423, 20.77508], [4.222971, 4.22382, 4.155248], [4.22278, 4.223957, 12.465328], [4.222589, 4.224094, 20.775408], [5.677211, 1.9e-05, 6.222374], [5.67702, 0.000156, 14.532454], [2.837934, 2.838498, 6.174415], [2.837743, 2.838635, 14.484495], [2.837552, 2.838772, 22.794575], [0.0, 0.0, -0.0], [5.676809, 0.000137, 8.31008], [5.676618, 0.000274, 16.62016], [2.838309, 2.838637, 8.31008], [2.838118, 2.838774, 16.62016], [5.676904, 6.8e-05, 4.15504], [5.676713, 0.000205, 12.46512], [5.676522, 0.000342, 20.7752], [2.838404, 2.838568, 4.15504], [2.838213, 2.838705, 12.46512], [2.838022, 2.838842, 20.7752], [2.838036, -8.3e-05, 2.1061], [2.837845, 5.4e-05, 10.41618], [2.837654, 0.000191, 18.72626], [5.677163, 2.83823, 2.106117], [5.676972, 2.838367, 10.416197], [5.676781, 2.838504, 18.726277], [2.838773, 0.00022, 6.20398], [2.838582, 0.000357, 14.51406], [5.676646, 2.838907, 6.203963], [5.676455, 2.839044, 14.514043], [5.676264, 2.839181, 22.824123], [1.190063, 1.587468, 24.489703], [1.207219, 1.571978, 32.518993], [1.224375, 1.556488, 40.548283], [4.106072, 1.185028, 25.239702], [4.123228, 1.169538, 33.268992], [4.140384, 1.154048, 41.298282], [4.102308, 1.188524, 0.379659], [1.578456, 4.48498, 24.480383], [1.595612, 4.46949, 32.509673], [1.612768, 4.454, 40.538963], [4.494466, 4.08254, 25.230383], [4.511622, 4.06705, 33.259673], [4.528778, 4.05156, 41.288963], [4.490702, 4.086036, 0.37034], [0.518058, 0.125046, 26.810181], [0.535214, 0.109556, 34.839471], [0.55237, 0.094066, 42.868761], [2.329726, 2.978899, 26.859642], [2.346882, 2.963409, 34.888932], [2.364038, 2.947919, 42.918222], [1.159208, 1.681667, 29.264593], [1.176364, 1.666177, 37.293883], [1.19352, 1.650687, 45.323173], [3.999874, 1.130851, 28.47188], [4.01703, 1.115361, 36.50117], [4.034186, 1.099871, 44.53046], [1.70181, 4.523667, 29.277496], [1.718966, 4.508177, 37.306786], [1.736122, 4.492687, 45.336076], [4.542476, 3.972851, 28.484783], [4.559632, 3.957361, 36.514073], [4.576788, 3.941871, 44.543363], [5.16647, 5.544962, 22.909905], [5.183626, 5.529472, 30.939195], [5.200782, 5.513982, 38.968485], [5.217938, 5.498492, 46.997775], [3.371958, 2.675619, 30.889734], [3.389114, 2.660129, 38.919024], [3.40627, 2.644639, 46.948314], [5.680764, -0.003496, 24.860043], [5.69792, -0.018986, 32.889333], [5.715076, -0.034476, 40.918623], [2.842264, 2.835004, 24.860043], [2.85942, 2.819514, 32.889333], [2.876576, 2.804024, 40.918623], [2.8385, 2.8385, 0.0], [5.689342, -0.011241, 28.874688], [5.706498, -0.026731, 36.903978], [5.723654, -0.042221, 44.933268], [2.850842, 2.827259, 28.874688], [2.867998, 2.811769, 36.903978], [2.885154, 2.796279, 44.933268], [2.899968, 5.469428, 26.837527], [2.917124, 5.453938, 34.866817], [2.93428, 5.438448, 42.896107], [5.643695, 2.611328, 26.831238], [5.660851, 2.595838, 34.860528], [5.678007, 2.580348, 42.889818], [2.784561, 0.20058, 22.882559], [2.801717, 0.18509, 30.911849], [2.818873, 0.1696, 38.941139], [2.836029, 0.15411, 46.970429], [0.057989, 3.04319, 30.918138], [0.075145, 3.0277, 38.947428], [0.092301, 3.01221, 46.976718]]}, "structure_after_relaxing_A": {"symbols": ["O", "O", "O", "O", "O", "O", "O", "O", "O", "O", "O", "O", "O", "O", "O", "O", "O", "O", "O", "O", "O", "O", "O", "O", "O", "O", "O", "O", "O", "O", "O", "O", "O", "Sn", "Sn", "Sn", "Sn", "Sn", "Sn", "Sn", "Sn", "Ti", "Ti", "Ti", "Ba", "Ba", "Ba", "Ba", "Ba", "Ba", "Ba", "Ba", "Ba", "Ba", "Ba", "O", "O", "O", "O", "O", "O", "O", "O", "O", "O", "O", "O", "O", "O", "O", "O", "O", "O", "O", "O", "O", "O", "O", "O", "O", "O", "O", "O", "O", "O", "O", "O", "O", "O", "O", "O", "O", "O", "O", "Ga", "Ga", "Ga", "Sc", "Sc", "Sc", "Sc", "Sc", "Sc", "Sc", "Sc", "Sc", "Sc", "La", "La", "La", "La", "La", "La", "La", "La", "La", "La", "La", "La", "La"], "cell": [[5.677, 0.0, 0.0], [0.0, 5.677, 0.0], [0.055232, -0.049966, 48.947912]], "positions": [[1.203296, 1.610562, -0.338728], [1.415806, 1.423532, 8.310397], [1.409221, 1.422331, 16.607315], [4.253414, 1.416129, 8.309828], [4.252659, 1.414359, 16.664025], [1.56922, 4.476725, -0.340424], [1.423204, 4.261145, 8.310332], [1.419027, 4.260273, 16.594619], [4.260811, 4.253742, 8.309763], [4.261725, 4.249342, 16.656496], [5.823019, 0.014139, 2.089055], [5.676407, 0.000255, 10.397786], [5.74159, -0.019116, 18.734345], [2.730011, 2.848139, 2.199168], [2.838684, 2.838776, 10.445745], [2.753299, 2.844664, 18.758183], [1.47107, 1.429896, 4.215886], [1.453647, 1.453454, 12.464912], [1.484826, 1.394076, 20.940404], [4.241521, 1.451899, 4.126889], [4.223471, 1.454125, 12.46524], [4.21399, 1.442174, 20.675069], [1.439242, 4.206453, 4.216432], [1.452956, 4.223286, 12.465], [1.483748, 4.263631, 20.96444], [4.226256, 4.230643, 4.126938], [4.22278, 4.223957, 12.465328], [4.200252, 4.233468, 20.72079], [5.658891, -0.001431, 6.232394], [5.67702, 0.000156, 14.532454], [2.859967, 2.83695, 6.195366], [2.837743, 2.838635, 14.484495], [3.024022, 2.729294, 22.715262], [-0.037312, 0.027211, 0.010971], [5.676809, 0.000137, 8.31008], [5.678678, -0.003268, 16.627277], [2.838309, 2.838637, 8.31008], [2.829563, 2.837715, 16.62723], [5.68528, -0.005349, 4.173856], [5.676713, 0.000205, 12.46512], [5.664464, -0.000464, 20.812583], [2.811586, 2.831854, 4.152542], [2.838213, 2.838705, 12.46512], [2.885624, 2.848238, 20.804443], [2.85878, -0.01988, 2.164488], [2.837845, 5.4e-05, 10.41618], [2.836157, 0.001641, 18.731158], [5.655584, 2.819734, 2.156888], [5.676972, 2.838367, 10.416197], [5.67565, 2.833376, 18.728236], [2.841905, -0.00316, 6.22082], [2.838582, 0.000357, 14.51406], [5.670348, 2.835684, 6.219706], [5.676455, 2.839044, 14.514043], [5.709253, 2.871315, 22.870059], [1.367281, 1.449447, 24.628018], [1.207219, 1.571978, 32.518993], [1.225043, 1.557876, 40.541306], [4.205266, 1.223706, 25.119163], [4.123228, 1.169538, 33.268992], [4.1402, 1.161651, 41.288453], [4.026265, 1.204972, 0.144505], [1.660679, 4.499952, 24.50016], [1.595612, 4.46949, 32.509673], [1.608626, 4.453749, 40.531078], [4.50482, 4.129316, 25.169116], [4.511622, 4.06705, 33.259673], [4.52149, 4.059263, 41.280959], [4.479941, 4.05824, 0.130631], [0.508232, 0.08309, 26.827135], [0.535214, 0.109556, 34.839471], [0.544501, 0.093864, 42.83608], [2.367438, 3.005511, 26.834399], [2.346882, 2.963409, 34.888932], [2.361957, 2.954586, 42.899288], [1.15763, 1.696005, 29.230535], [1.176364, 1.666177, 37.293883], [1.169358, 1.671848, 45.274675], [4.001378, 1.130916, 28.430142], [4.01703, 1.115361, 36.50117], [4.018116, 1.093247, 44.527465], [1.711554, 4.526662, 29.280296], [1.718966, 4.508177, 37.306786], [1.757473, 4.525644, 45.281848], [4.573576, 3.952193, 28.487241], [4.559632, 3.957361, 36.514073], [4.593539, 3.924986, 44.544414], [5.303764, 5.683129, 22.842362], [5.184402, 5.534833, 30.934968], [5.200782, 5.513982, 38.968485], [5.264926, 5.534245, 46.906336], [3.373441, 2.669859, 30.881876], [3.389114, 2.660129, 38.919024], [3.334414, 2.663646, 46.922419], [5.760802, -0.032647, 24.874665], [5.69792, -0.018986, 32.889333], [5.710627, -0.030391, 40.899905], [2.855072, 2.822385, 24.835065], [2.85942, 2.819514, 32.889333], [2.874978, 2.807618, 40.907016], [2.86479, 2.872387, 0.056313], [5.692244, -0.01123, 28.864376], [5.706498, -0.026731, 36.903978], [5.736788, -0.042297, 44.871], [2.865774, 2.839197, 28.858946], [2.867998, 2.811769, 36.903978], [2.868503, 2.808225, 44.912955], [2.903885, 5.505799, 26.758918], [2.917124, 5.453938, 34.866817], [2.929817, 5.443463, 42.878077], [5.670291, 2.624915, 26.822155], [5.660851, 2.595838, 34.860528], [5.677304, 2.587174, 42.867922], [2.83659, 0.113401, 22.86418], [2.802455, 0.187579, 30.903747], [2.818873, 0.1696, 38.941139], [2.852503, 0.178457, 46.939049], [0.06478, 3.046343, 30.903512], [0.075145, 3.0277, 38.947428], [0.035888, 2.9851, 46.932943]]}}, "run_times": ["r²SCAN relaxation of a strained layer in the DFT code, 4 runs (20 atoms): 52 to 107 s each on 16 vCPUs (AMD EPYC, Intel Xeon).", "r²SCAN bands and permittivity of a strained layer in the DFT code, 2 runs (20 atoms): 166 to 227 s each on 16 vCPUs (Intel Xeon).", "r²SCAN, HSE06, dielectric-dependent hybrid and spin–orbit levels of a strained layer in the DFT code, 2 runs (20 atoms): 189 to 316 s each on 16 vCPUs (AMD EPYC, Intel Xeon).", "r²SCAN relaxation of the superlattice (120 atoms): 391 s on 16 vCPUs (Intel Xeon)."]}